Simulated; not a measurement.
{"formula": "SrCa2Pd6PtB2", "space_group": "R-3m", "property": "electric field gradients and quadrupole couplings", "method": {"name": "r²SCAN", "program": "our DFT code", "known_error": "These runs use's own PAW data, which differ from the ground state's."}, "notes": ["The gradients are for atoms at rest. Vzz is the tensor's principal value of largest size. A coupling is the size of eQVzz/h, for the isotope's tabulated quadrupole moment Q (Stone, IAEA, INDC(NDS)-0833, 2021).", "Spin–orbit coupling is left out, which can move the gradients at and beside Pt. In our tests it moved some heavy elements' by next to nothing, and Bi's in Bi₂Se₃ by over half.", "We haven't compared a gradient at Pt with measurement, so the known error doesn't cover it."], "caution": "Some of these results are doubtful; see the notes after them.", "values": {"sites": {"Sr": {"Vzz_1e21_V_per_m2": 10.3, "asymmetry": 0.0, "isotope": "87Sr", "quadrupole_coupling_size_MHz": 76.2, "highest_NQR_line_MHz": 12.7}, "Ca": {"Vzz_1e21_V_per_m2": -0.29, "asymmetry": 0.0, "isotope": "43Ca", "quadrupole_coupling_size_MHz": 0.291, "highest_NQR_line_MHz": 0.062}, "Pd": {"Vzz_1e21_V_per_m2": -9.21, "asymmetry": 0.66, "isotope": "105Pd", "quadrupole_coupling_size_MHz": 147, "highest_NQR_line_MHz": 41.2}, "Pt": {"Vzz_1e21_V_per_m2": -29.1, "asymmetry": 0.0, "Vzz_axis": "along c"}, "B": {"Vzz_1e21_V_per_m2": -0.41, "asymmetry": 0.0, "isotope": "11B", "quadrupole_coupling_size_MHz": 0.407, "highest_NQR_line_MHz": 0.203}}}, "structure": {"cell": {"a": 5.539, "c": 22.82}, "sites": [["Sr", "3a", 0, 0, 0], ["Ca", "6c", 0, 0, 0.1472], ["Pd", "18h", 0.1652, 0.8348, 0.398], ["Pt", "3b", 0, 0, 0.5], ["B", "6c", 0, 0, 0.3311]], "relaxed_in": "r²SCAN", "starting_structure": "a calculated one from the Open Quantum Materials Database"}, "ground_state": {"method": "r²SCAN", "program": "our DFT code", "energy_above_hull_meV_per_atom": 53, "magnetic_order": "none"}, "notes_on_the_results": {"notes": ["By Löwdin's projections in our DFT code, Pt's d orbitals hold 9.15 electrons, and dxy + dx²−y² − (dxz + dyz)/2 − dz² is +0.08, with z along the axis of Vzz. These counts move charge from anions to cations, so they compare only between sites with like neighbours, and to about 0.03 electron. A positive imbalance makes Vzz more positive, but uneven p orbitals, which aren't counted, often outweigh it.", "The gradient at Pd and Pt is what is left of large parts that cancel. In our repeats of gradients over 0.3 × 10²¹ V/m² that passed our other checks, our DFT code's and VASP's sizes differed by over a quarter at 3 of 36 sites of Pd.", "At Sr, Ca, Pd and B, a coarser mesh of k-points may change the gradient by up to a quarter, or by 0.04 × 10²¹ V/m² where it is small."]}, "run_times": {"this_property": ["Our DFT code, r²SCAN single point with electric field gradients (12 atoms, 1,323 k-points): 57 s on 4 vCPUs (Intel Xeon).", "Our DFT code, r²SCAN single point with electric field gradients on a coarser k-mesh as a check (12 atoms, 500 k-points): 33 s on 4 vCPUs (Intel Xeon).", "Our DFT code, r²SCAN single point (12 atoms, 500 k-points): 32 s on 4 vCPUs (AMD EPYC).", "Together these used 8.1 vCPU-minutes."]}}